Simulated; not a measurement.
{"formula": "CuIrS2", "space_group": "R-3m", "property": "spin–orbit splittings at the band edges", "method": {"name": "r²SCAN with spin–orbit coupling", "program": "dft", "known_error": "In our tests on 11 semiconductors with no atom heavier than tellurium, r²SCAN's split-off energies were typically 5% under the measured ones (in Carrier and Wei, arXiv:cond-mat/0403409), while its gaps are usually too narrow, and its spin splittings have had only one test against measurement (Sakano et al., arXiv:1205.3005)."}, "notes": ["The bands, and so the gap, were made self-consistent with spin–orbit coupling, with no atom moved.", "The crystal has an inversion, which with time reversal keeps every level twofold, so no band's spins are split.", "Coordinates of k are in the reciprocal axes of the conventional cell.", "The remaining notes are on the crystal's structure and ground state.", "r²SCAN puts Cu's and Ag's filled d levels too high, so such a compound's gap is typically 0.6 to 1.1 eV too narrow, and can close."], "values": {"r²SCAN_gap_without_the_coupling_eV": 1.2, "r²SCAN_gap_with_the_coupling_eV": 1.21, "valence_top_at": "near k = (0, 0.18, 1.28)", "conduction_bottom_at": "near k = (0, 0.29, 0.9)", "valence_spin_splitting_meV": 0, "valence_spin_splitting_coefficient_α_eV_Å": 0, "conduction_spin_splitting_meV": 0, "conduction_spin_splitting_coefficient_α_eV_Å": 0}, "structure": {"cell": {"a": 3.587, "c": 19.809}, "sites": [["Cu", "3a", 0, 0, 0], ["Ir", "3b", 0, 0, 0.5], ["S", "6c", 0, 0, 0.1079]], "relaxed_in": "r²SCAN", "starting_structure": "a calculated one from the Alexandria database"}, "ground_state": {"method": "r²SCAN", "program": "dft", "energy_above_hull_meV_per_atom": 51, "magnetic_order": "none"}, "notes_on_the_results": {"notes": ["Without the coupling, neither edge is a threefold level that lies clear of the other bands, so no split-off energy is given."]}, "run_times": {"this_property": ["r²SCAN+SOC single point with band energies (4 atoms, 196 k-points, with a search for the band edges over many further k-points): 16 s on 4 vCPUs (AMD EPYC)."]}}